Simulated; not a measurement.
{"formula": "La2MgIn", "space_group": "Fm-3m", "property": "Bader charges", "method": {"name": "r²SCAN, with Bader's analysis of the density", "program": "our DFT code", "known_error": "In our tests on over 100 crystals, our DFT code's and VASP's mean charges of an element differed by 0.01 e in the median, and by about 0.3 e at most, in perchlorates, where our DFT code's match a calculation with all the electrons."}, "notes": ["A Bader charge is not an oxidation state: in a salt it's usually smaller, and in an alloy it also counts how the atoms share the space.", "Our own script averages the atoms' charges, and gives any maximum of the density on a bond between two like atoms of a non-metal or metalloid to those atoms.", "Electrons between the atoms, as in an electride, count as an atom's unless the density has a maximum there."], "values": {"mean_charges_e": {"La": 0.99, "Mg": -0.2, "In": -1.79}, "mean_basin_volumes_Å3": {"La": 28.8, "Mg": 25.4, "In": 41.4}}, "structure": {"cell": {"a": 7.925}, "sites": [["La", "8c", 0.25, 0.25, 0.25], ["Mg", "4a", 0, 0, 0], ["In", "4b", 0.5, 0.5, 0.5]], "relaxed_in": "r²SCAN", "starting_structure": "a calculated one from the Open Quantum Materials Database"}, "ground_state": {"method": "r²SCAN", "program": "our DFT code", "energy_above_hull_meV_per_atom": 11, "magnetic_order": "none"}, "run_times": {"this_property": ["Our DFT code, r²SCAN single point with Bader charges (4 atoms, 12×12×12 k-mesh): 10 s on 4 vCPUs (AMD EPYC)."]}}